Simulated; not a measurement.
{"formula": "Bi2TeS2", "space_group": "R3m", "property": "point defect", "of": {"defect": "Sn on Bi's site", "site": ["Bi", "3a", 0, 0, 0.2097]}, "method": {"name": "HSE06 supercell at one k-point, with the atoms held where r²SCAN+rVV10 left them after a search in PBEsol, and corrected for its size", "program": "VASP 6.6.1, with our DFT code for the band gap and the permittivities, our DFT code for the step to the valence-band top, and pydefect 0.10.1 for the correction", "known_error": "Twenty donors' levels were 0.13 eV from measured ones on average, but the eight deeper than 0.1 eV were 0.3 off and the worst 1.2. Any check of this hybrid's levels against measurement, here or in the notes, used r²SCAN's step from the supercell's highest filled level to the valence-band top. None was repeated with the hybrid's own step, which is used here. That step is calculated in our DFT code, and is taken to be the same in VASP."}, "notes": ["Only the nearest neighbours are listed, so longer bonds may be left out.", "The remaining notes are on the crystal's structure and ground state.", "The ground state's two gaps alone don't show whether spin–orbit coupling has inverted the bands.", "Without spin–orbit coupling, the gap in r²SCAN+rVV10 of a compound of Pb, Bi or Po can be far wider than the real one, as it is in PbTe and Bi₂Te₃.", "With spin–orbit coupling a gap in r²SCAN+rVV10 is usually too narrow, unless the bands are inverted, so it needn't be nearer the real one than the gap without."], "caution": "Some of these results are doubtful; see the notes after them.", "structure": {"cell": {"a": 4.135, "c": 29.173}, "sites": [["Bi", "3a", 0, 0, 0], ["Bi", "3a", 0, 0, 0.2097], ["Te", "3a", 0, 0, 0.3957], ["S", "3a", 0, 0, 0.6035], ["S", "3a", 0, 0, 0.829]], "relaxed_in": "r²SCAN+rVV10", "starting_structure": "a calculated one, made by putting other elements into a structure from the Materials Project or the Crystallography Open Database and relaxing it with the learned potential PET-OMat"}, "values": {"host_band_gap_eV": 1.16, "stable_charges": [1, -1], "transition_levels": [{"charges": "+1/-1", "above_valence_band_eV": 0.75, "below_conduction_band_eV": 0.41}]}, "ground_state": {"method": "r²SCAN+rVV10", "program": "our DFT code", "energy_above_hull_meV_per_atom": 21, "magnetic_order": "none"}, "notes_on_the_results": {"notes": ["Charges from +1 to −1 were calculated, in a supercell of 50 atoms whose images lie 10.9 Å apart. There, at one mean-value k-point, away from Γ, VASP relaxed ten defect structures with PBEsol, and then, with r²SCAN+rVV10, the best at each charge that the defect held. A relaxation stops, often at its first step in the second functional, once it is predicted to gain under 4 meV more in the first or 8 meV in the second, and that gain is counted. One that runs out of steps may have up to 50 meV left. The size correction (after Kumagai and Oba) uses a static permittivity of 14 to 89 by axis. Of two sites it is on the one that is lowest at a charge of −1, by 0.00 eV in PBEsol. Its other charges were started only there, and on another site its levels may differ.", "VASP then ran HSE06 on three of the defect's structures and on the perfect cell, with the atoms held. Those are the states that were stable in r²SCAN or might become so, and the hybrid hasn't tested any other charge. The valence-band top is the perfect cell's highest level, moved by HSE06's own step from its k-point to the true top, and the gap of 1.2 eV is HSE06's by our DFT code. These values leave out spin–orbit coupling, which narrows the ground state's gap by 0.73 eV. The step from the perfect cell's highest filled level to the valence-band top is 0.23 eV, by two HSE06 runs in our DFT code on r²SCAN+rVV10's structures: the perfect supercell at its one k-point, and the crystal's own cell on a k-mesh. Having only one k-point shifts that level, usually downwards through the exact exchange, and counting the step from it cancels that error.", "As the Fermi level rises through the gap, the defect's charge goes from +1 to −1. (+1/−1) lies 0.75 eV above the valence-band top and 0.41 eV below the conduction-band bottom. It takes more than one electron at once (negative U), and there the charge 0 lies 0.18 eV higher.", "Counting from the valence-band top, the study from r²SCAN+rVV10's energies, in the same gap, has (+1/−1) at 0.78 eV.", "At a charge of −1, it has 6 S at 2.80 to 3.04 Å, where Bi had 6 S at 2.76 to 2.97 Å. At a charge of +1, it has 6 S at 2.55 to 2.74 Å, where Bi had 6 S at 2.76 to 2.97 Å."]}, "run_times": {"this_property": ["Our DFT code, r²SCAN single point, 2 runs (5 atoms): 4 s (100 k-points) and 9 s (338 k-points) on 4 vCPUs.", "Our DFT code, r²SCAN single point with band energies, 3 runs (5 atoms): from 5 s (200 k-points, bands at 7 k-points) to 20 s (200 k-points, bands at 104 k-points) on 4 vCPUs (Intel Xeon), summing to 31 s.", "Our DFT code, HSE06 single point with band energies (5 atoms, 121 k-points, bands at 4 k-points): 70 s on 16 vCPUs (Intel Xeon).", "Our DFT code, r²SCAN DFPT Γ-point phonons, permittivity and Born charges with their ground state (5 atoms, 200 k-points, 675-point k-mesh for the density and further k-points of its own for the field's response): 1.7 min on 4 vCPUs (AMD EPYC).", "pydefect, finite-size charge corrections, 11 runs: 2 to 4 s each on 4 vCPUs (AMD EPYC), summing to 26 s.", "Our DFT code, HSE06 single point of the perfect supercell for the step to the valence-band top (50 atoms, 1 k-point): 48 s on 16 vCPUs (Intel Xeon).", "Our DFT code, HSE06 single point with band edges for the step to the valence-band top (5 atoms, 147 k-points): 40 s on 16 vCPUs (Intel Xeon).", "Its runs, timed or not, include those on the perfect crystal, and the semilocal search for the defect's structures."]}}